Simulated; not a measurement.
{"material": "amorphous Zr₀.₈Si₀.₂O₂ on GaN", "family": "amorphous insulators on GaN and silicon carbide", "design": {"channel": "GaN", "host": "Zr", "guest": "Si", "share": 0.2, "nitrogen": 0}, "what": "one periodic stack of amorphous Zr₀.₈Si₀.₂O₂ and GaN(0001), with two interfaces", "formula": "Ga120Zr28H18N120O79Si7", "method": "Quenched from the melt with the learned potential PET-MAD, and partly relaxed in r²SCAN with the channel's inner planes held. The barriers use this stack's line-up, HSE06 edges for the channel, and dielectric-dependent PBE0 edges for the vibrating glass. The channel is two mirrored halves, whose backs are capped with hydrogen and face each other across a gap.", "check_against_measurements": {"summary": "Barriers for holes were compared with 18 photoemission values from three groups, mostly of simple oxides on GaN. A change of insulator within one group's values was 0.63 eV off, against 1.03 eV for predicting no change, but among the metal oxides alone it was hardly better than predicting no change. Barriers for electrons failed the same check (1.6 eV off, no better than no change), and oxynitrides, the interface's own dipole and the other properties are unchecked.", "properties": {"barrier for holes": {"bar": "missed, with an error in a change of 0.63 eV, where 0.5 was allowed and predicting no change gives 1.03", "least_change_taken_as_resolved": "0.65 eV"}}, "failed": {"barrier for electrons": "an error in a change of 1.63 eV, against a bar of 0.50 and 1.60 for predicting no change"}}, "known_limit": "Against 12 measured cases on GaN and SiC, ten of this method's conduction edges were within about 0.8 eV, as often high as low. MgO's was about 3 eV too low, and that of an oxide of Al and Ti 1.5 eV too high. So a change in the barrier for electrons between insulators was no better than predicting none.", "caveats": ["By our own rule, a cell is partly crystallised if its cations' strongest Bragg peak is over half a perfect crystal's. Glassy ones have 0.15 to 0.4 of it, and some lie between.", "The hybrid's gaps of these glasses can miss those of real films by about 2 eV either way. Silica's is 9.9 eV against a measured 8.9 (Afanas'ev and Stesmans, 2000), and MgO's barriers on GaN are 2.3 eV for holes and 0.1 for electrons, against a measured 1.2 and 2.8 (Supardan and colleagues, 2019)."], "against_photoemission": "This very pair wasn't compared. In the check's ZrO₂ on GaN, the insulator's conduction edge over the channel's valence edge is 0.32 eV below one group's measured value, and the barrier for holes is 0.75 eV above one group's measured value. This design may miss by another amount.", "quench_ps": 13.8, "partly_crystallised": false, "strongest_bragg_peak_of_the_cations": 0.299, "barriers_ev": {"electrons": 1.758, "holes": 1.189}, "r2scan_gap_at_one_k_point_ev": 2.337, "largest_force_left_ev_angstrom": 0.078, "structure_from_learned_potential": {"lattice_angstrom": [[9.567, 5.524, 0.0], [-9.567, 5.524, 0.0], [0.0, 0.0, 44.937]], "sites_fractional": [["Ga", 0.0009, 0.5008, 0.6264], ["Ga", 0.1659, 0.8286, 0.6214], ["Ga", 0.9999, 0.9955, 0.6236], ["Ga", 0.1717, 0.3306, 0.6239], ["Ga", 0.3297, 0.6609, 0.6259], ["Ga", 0.3315, 0.1584, 0.6254], ["Ga", 0.5027, 0.4968, 0.6225], ["Ga", 0.6688, 0.8348, 0.6246], ["Ga", 0.5041, 0.0006, 0.6214], ["Ga", 0.6656, 0.3303, 0.6239], ["Ga", 0.8334, 0.6668, 0.6257], ["Ga", 0.8342, 0.1666, 0.6263], ["N", 0.1669, 0.6621, 0.6096], ["N", 0.3334, 0.9974, 0.6089], ["N", 0.168, 0.1611, 0.61], ["N", 0.3361, 0.4993, 0.6098], ["N", 0.4981, 0.8285, 0.6111], ["N", 0.4959, 0.3251, 0.6103], ["N", 0.6683, 0.6673, 0.61], ["N", 0.836, 0.0025, 0.6102], ["N", 0.6704, 0.1676, 0.6092], ["N", 0.8331, 0.4995, 0.6111], ["N", 0.9987, 0.8285, 0.6097], ["N", 0.0034, 0.3339, 0.6121], ["Ga", 0.1668, 0.6652, 0.5665], ["Ga", 0.3333, 0.0004, 0.5659], ["Ga", 0.1672, 0.1659, 0.5666], ["Ga", 0.3336, 0.5003, 0.5666], ["Ga", 0.4994, 0.8316, 0.567], ["Ga", 0.4991, 0.3315, 0.5666], ["Ga", 0.6675, 0.6672, 0.5667], ["Ga", 0.8337, 0.001, 0.5669], ["Ga", 0.668, 0.1674, 0.5663], ["Ga", 0.8339, 0.5005, 0.5673], ["Ga", 0.9992, 0.8324, 0.5663], ["Ga", 0.0002, 0.3335, 0.5677], ["N", 0.0, 0.5, 0.5523], ["N", 0.1667, 0.8333, 0.5523], ["N", 0.0, 0.0, 0.5523], ["N", 0.1667, 0.3333, 0.5523], ["N", 0.3333, 0.6667, 0.5523], ["N", 0.3333, 0.1667, 0.5523], ["N", 0.5, 0.5, 0.5523], ["N", 0.6667, 0.8333, 0.5523], ["N", 0.5, 0.0, 0.5523], ["N", 0.6667, 0.3333, 0.5523], ["N", 0.8333, 0.6667, 0.5523], ["N", 0.8333, 0.1667, 0.5523], ["Ga", 0.0, 0.5, 0.5088], ["Ga", 0.1667, 0.8333, 0.5088], ["Ga", 0.0, 0.0, 0.5088], ["Ga", 0.1667, 0.3333, 0.5088], ["Ga", 0.3333, 0.6667, 0.5088], ["Ga", 0.3333, 0.1667, 0.5088], ["Ga", 0.5, 0.5, 0.5088], ["Ga", 0.6667, 0.8333, 0.5088], ["Ga", 0.5, 0.0, 0.5088], ["Ga", 0.6667, 0.3333, 0.5088], ["Ga", 0.8333, 0.6667, 0.5088], ["Ga", 0.8333, 0.1667, 0.5088], ["N", 0.1667, 0.6667, 0.4945], ["N", 0.3333, 1.0, 0.4945], ["N", 0.1667, 0.1667, 0.4945], ["N", 0.3333, 0.5, 0.4945], ["N", 0.5, 0.8333, 0.4945], ["N", 0.5, 0.3333, 0.4945], ["N", 0.6667, 0.6667, 0.4945], ["N", 0.8333, 1.0, 0.4945], ["N", 0.6667, 0.1667, 0.4945], ["N", 0.8333, 0.5, 0.4945], ["N", 0.0, 0.8333, 0.4945], ["N", 1.0, 0.3333, 0.4945], ["Ga", 0.1667, 0.6667, 0.451], ["Ga", 0.3333, 1.0, 0.451], ["Ga", 0.1667, 0.1667, 0.451], ["Ga", 0.3333, 0.5, 0.451], ["Ga", 0.5, 0.8333, 0.451], ["Ga", 0.5, 0.3333, 0.451], ["Ga", 0.6667, 0.6667, 0.451], ["Ga", 0.8333, 1.0, 0.451], ["Ga", 0.6667, 0.1667, 0.451], ["Ga", 0.8333, 0.5, 0.451], ["Ga", 0.0, 0.8333, 0.451], ["Ga", 1.0, 0.3333, 0.451], ["N", 0.0, 0.5, 0.4367], ["N", 0.1667, 0.8333, 0.4367], ["N", 0.0, 0.0, 0.4367], ["N", 0.1667, 0.3333, 0.4367], ["N", 0.3333, 0.6667, 0.4367], ["N", 0.3333, 0.1667, 0.4367], ["N", 0.5, 0.5, 0.4367], ["N", 0.6667, 0.8333, 0.4367], ["N", 0.5, 0.0, 0.4367], ["N", 0.6667, 0.3333, 0.4367], ["N", 0.8333, 0.6667, 0.4367], ["N", 0.8333, 0.1667, 0.4367], ["Ga", 0.0, 0.5, 0.3932], ["Ga", 0.1667, 0.8333, 0.3932], ["Ga", 0.0, 0.0, 0.3932], ["Ga", 0.1667, 0.3333, 0.3932], ["Ga", 0.3333, 0.6667, 0.3932], ["Ga", 0.3333, 0.1667, 0.3932], ["Ga", 0.5, 0.5, 0.3932], ["Ga", 0.6667, 0.8333, 0.3932], ["Ga", 0.5, 0.0, 0.3932], ["Ga", 0.6667, 0.3333, 0.3932], ["Ga", 0.8333, 0.6667, 0.3932], ["Ga", 0.8333, 0.1667, 0.3932], ["N", 0.1667, 0.6667, 0.379], ["N", 0.3333, 1.0, 0.379], ["N", 0.1667, 0.1667, 0.379], ["N", 0.3333, 0.5, 0.379], ["N", 0.5, 0.8333, 0.379], ["N", 0.5, 0.3333, 0.379], ["N", 0.6667, 0.6667, 0.379], ["N", 0.8333, 1.0, 0.379], ["N", 0.6667, 0.1667, 0.379], ["N", 0.8333, 0.5, 0.379], ["N", 0.0, 0.8333, 0.379], ["N", 1.0, 0.3333, 0.379], ["H", 0.3333, 1.0, 0.3563], ["H", 0.1667, 0.1667, 0.3563], ["H", 0.3333, 0.5, 0.3563], ["H", 0.5, 0.8333, 0.3563], ["H", 0.6667, 0.6667, 0.3563], ["H", 0.6667, 0.1667, 0.3563], ["H", 0.8333, 0.5, 0.3563], ["H", 0.0, 0.8333, 0.3563], ["H", 1.0, 0.3333, 0.3563], ["Ga", 0.9996, 0.4963, 0.9971], ["Ga", 0.1682, 0.8371, 0.9978], ["Ga", 0.998, 0.9994, 0.0001], ["Ga", 0.174, 0.3352, 0.9995], ["Ga", 0.3379, 0.6735, 0.9966], ["Ga", 0.3334, 0.1651, 0.9992], ["Ga", 0.5027, 0.5031, 0.0083], ["Ga", 0.6684, 0.8355, 0.0009], ["Ga", 0.4988, 0.002, 0.0023], ["Ga", 0.6674, 0.3349, 0.0017], ["Ga", 0.8423, 0.6664, 0.9995], ["Ga", 0.8283, 0.1629, 0.9999], ["N", 0.1667, 0.6662, 0.0112], ["N", 0.3316, 0.0015, 0.0149], ["N", 0.1687, 0.1677, 0.0134], ["N", 0.336, 0.5065, 0.0142], ["N", 0.4986, 0.8326, 0.0147], ["N", 0.4977, 0.3331, 0.0148], ["N", 0.6729, 0.6682, 0.0139], ["N", 0.8337, 0.0014, 0.015], ["N", 0.666, 0.1682, 0.0157], ["N", 0.8381, 0.4992, 0.0147], ["N", 0.0037, 0.836, 0.0149], ["N", 0.0026, 0.3305, 0.0127], ["Ga", 0.1664, 0.6668, 0.056], ["Ga", 0.3323, 0.9996, 0.0578], ["Ga", 0.1668, 0.1665, 0.0572], ["Ga", 0.3316, 0.5013, 0.0583], ["Ga", 0.499, 0.8325, 0.0577], ["Ga", 0.4994, 0.331, 0.0588], ["Ga", 0.6702, 0.6692, 0.0584], ["Ga", 0.834, 0.0009, 0.0579], ["Ga", 0.6669, 0.1665, 0.0584], ["Ga", 0.8351, 0.5004, 0.0576], ["Ga", 0.0014, 0.8341, 0.0575], ["Ga", 0.9999, 0.333, 0.0568], ["N", 0.0, 0.5, 0.072], ["N", 0.1667, 0.8333, 0.072], ["N", 0.0, 0.0, 0.072], ["N", 0.1667, 0.3333, 0.072], ["N", 0.3333, 0.6667, 0.072], ["N", 0.3333, 0.1667, 0.072], ["N", 0.5, 0.5, 0.072], ["N", 0.6667, 0.8333, 0.072], ["N", 0.5, 0.0, 0.072], ["N", 0.6667, 0.3333, 0.072], ["N", 0.8333, 0.6667, 0.072], ["N", 0.8333, 0.1667, 0.072], ["Ga", 0.0, 0.5, 0.1156], ["Ga", 0.1667, 0.8333, 0.1156], ["Ga", 0.0, 0.0, 0.1156], ["Ga", 0.1667, 0.3333, 0.1156], ["Ga", 0.3333, 0.6667, 0.1156], ["Ga", 0.3333, 0.1667, 0.1156], ["Ga", 0.5, 0.5, 0.1156], ["Ga", 0.6667, 0.8333, 0.1156], ["Ga", 0.5, 0.0, 0.1156], ["Ga", 0.6667, 0.3333, 0.1156], ["Ga", 0.8333, 0.6667, 0.1156], ["Ga", 0.8333, 0.1667, 0.1156], ["N", 0.1667, 0.6667, 0.1298], ["N", 0.3333, 1.0, 0.1298], ["N", 0.1667, 0.1667, 0.1298], ["N", 0.3333, 0.5, 0.1298], ["N", 0.5, 0.8333, 0.1298], ["N", 0.5, 0.3333, 0.1298], ["N", 0.6667, 0.6667, 0.1298], ["N", 0.8333, 1.0, 0.1298], ["N", 0.6667, 0.1667, 0.1298], ["N", 0.8333, 0.5, 0.1298], ["N", 0.0, 0.8333, 0.1298], ["N", 1.0, 0.3333, 0.1298], ["Ga", 0.1667, 0.6667, 0.1734], ["Ga", 0.3333, 1.0, 0.1734], ["Ga", 0.1667, 0.1667, 0.1734], ["Ga", 0.3333, 0.5, 0.1734], ["Ga", 0.5, 0.8333, 0.1734], ["Ga", 0.5, 0.3333, 0.1734], ["Ga", 0.6667, 0.6667, 0.1734], ["Ga", 0.8333, 1.0, 0.1734], ["Ga", 0.6667, 0.1667, 0.1734], ["Ga", 0.8333, 0.5, 0.1734], ["Ga", 0.0, 0.8333, 0.1734], ["Ga", 1.0, 0.3333, 0.1734], ["N", 0.0, 0.5, 0.1876], ["N", 0.1667, 0.8333, 0.1876], ["N", 0.0, 0.0, 0.1876], ["N", 0.1667, 0.3333, 0.1876], ["N", 0.3333, 0.6667, 0.1876], ["N", 0.3333, 0.1667, 0.1876], ["N", 0.5, 0.5, 0.1876], ["N", 0.6667, 0.8333, 0.1876], ["N", 0.5, 0.0, 0.1876], ["N", 0.6667, 0.3333, 0.1876], ["N", 0.8333, 0.6667, 0.1876], ["N", 0.8333, 0.1667, 0.1876], ["Ga", 0.0, 0.5, 0.2312], ["Ga", 0.1667, 0.8333, 0.2312], ["Ga", 0.0, 0.0, 0.2312], ["Ga", 0.1667, 0.3333, 0.2312], ["Ga", 0.3333, 0.6667, 0.2312], ["Ga", 0.3333, 0.1667, 0.2312], ["Ga", 0.5, 0.5, 0.2312], ["Ga", 0.6667, 0.8333, 0.2312], ["Ga", 0.5, 0.0, 0.2312], ["Ga", 0.6667, 0.3333, 0.2312], ["Ga", 0.8333, 0.6667, 0.2312], ["Ga", 0.8333, 0.1667, 0.2312], ["N", 0.1667, 0.6667, 0.2454], ["N", 0.3333, 1.0, 0.2454], ["N", 0.1667, 0.1667, 0.2454], ["N", 0.3333, 0.5, 0.2454], ["N", 0.5, 0.8333, 0.2454], ["N", 0.5, 0.3333, 0.2454], ["N", 0.6667, 0.6667, 0.2454], ["N", 0.8333, 1.0, 0.2454], ["N", 0.6667, 0.1667, 0.2454], ["N", 0.8333, 0.5, 0.2454], ["N", 0.0, 0.8333, 0.2454], ["N", 1.0, 0.3333, 0.2454], ["H", 0.3333, 1.0, 0.2681], ["H", 0.1667, 0.1667, 0.2681], ["H", 0.3333, 0.5, 0.2681], ["H", 0.5, 0.8333, 0.2681], ["H", 0.6667, 0.6667, 0.2681], ["H", 0.6667, 0.1667, 0.2681], ["H", 0.8333, 0.5, 0.2681], ["H", 0.0, 0.8333, 0.2681], ["H", 1.0, 0.3333, 0.2681], ["O", 0.8756, 0.7492, 0.8061], ["Zr", 0.7814, 0.3159, 0.9345], ["O", 0.0054, 0.0646, 0.8612], ["O", 0.795, 0.4203, 0.7154], ["Zr", 0.9837, 0.8461, 0.9354], ["O", 0.2349, 0.5792, 0.9038], ["O", 0.8294, 0.7805, 0.904], ["Zr", 0.9313, 0.7541, 0.7592], ["O", 0.658, 0.3388, 0.6652], ["O", 0.5351, 0.4136, 0.8099], ["O", 0.7527, 0.1254, 0.8455], ["O", 0.3062, 0.623, 0.667], ["Si", 0.2201, 0.0955, 0.7636], ["O", 0.3326, 0.6605, 0.9553], ["Zr", 0.9315, 0.9361, 0.8223], ["O", 0.1152, 0.9307, 0.8408], ["O", 0.2075, 0.4781, 0.8008], ["Zr", 0.6133, 0.3696, 0.8768], ["O", 0.329, 0.9609, 0.8655], ["O", 0.697, 0.8646, 0.6646], ["O", 0.7281, 0.8253, 0.8442], ["O", 0.568, 0.062, 0.7945], ["Zr", 0.2299, 0.4403, 0.7533], ["Zr", 0.3512, 0.0166, 0.9301], ["O", 0.3959, 0.1997, 0.8987], ["O", 0.536, 0.4739, 0.9051], ["O", 0.7177, 0.006, 0.8949], ["Zr", 0.5876, 0.7018, 0.7501], ["O", 0.3098, 0.1024, 0.6695], ["O", 0.3884, 0.6131, 0.7278], ["O", 0.0305, 0.28, 0.7534], ["Zr", 0.3628, 0.3256, 0.927], ["O", 0.4348, 0.5037, 0.7711], ["O", 0.7786, 0.4191, 0.8989], ["O", 0.1593, 0.9741, 0.9086], ["O", 0.5201, 0.3848, 0.7207], ["Zr", 0.8236, 0.852, 0.6911], ["O", 0.4807, 0.9956, 0.9619], ["O", 0.2103, 0.082, 0.7279], ["O", 0.6839, 0.3481, 0.7783], ["O", 0.2006, 0.8353, 0.6622], ["Si", 0.3719, 0.703, 0.9201], ["O", 0.4136, 0.8666, 0.9127], ["O", 0.6441, 0.6611, 0.7079], ["O", 0.7869, 0.1964, 0.7358], ["O", 0.9378, 0.5813, 0.7773], ["O", 0.9089, 0.3293, 0.7947], ["Zr", 0.7163, 0.236, 0.8133], ["Si", 0.2153, 0.857, 0.8403], ["O", 0.5158, 0.4893, 0.6634], ["Zr", 0.1252, 0.6652, 0.6973], ["O", 0.0295, 0.3578, 0.8545], ["Zr", 0.0439, 0.4885, 0.8249], ["Zr", 0.7498, 0.5392, 0.8087], ["O", 0.5912, 0.1383, 0.9126], ["O", 0.89, 0.0399, 0.7936], ["O", 0.1313, 0.6885, 0.842], ["O", 0.2662, 0.255, 0.7749], ["Zr", 0.1515, 0.1497, 0.6922], ["O", 0.8884, 0.6788, 0.9607], ["Zr", 0.361, 0.432, 0.8176], ["Si", 0.3428, 0.9712, 0.6759], ["O", 0.8192, 0.8522, 0.7428], ["Zr", 0.8716, 0.0809, 0.7497], ["O", 0.9897, 0.4466, 0.9563], ["Zr", 0.7034, 0.2185, 0.6946], ["Si", 0.4759, 0.9312, 0.7278], ["O", 0.703, 0.5935, 0.7639], ["Zr", 0.5089, 0.3565, 0.7637], ["Zr", 0.9075, 0.1676, 0.8735], ["O", 0.5162, 0.7124, 0.9092], ["O", 0.2323, 0.3655, 0.9591], ["O", 0.084, 0.959, 0.7774], ["O", 0.0096, 0.9841, 0.6645], ["O", 0.1965, 0.2813, 0.904], ["O", 0.2962, 0.2704, 0.8445], ["O", 0.9817, 0.9882, 0.9599], ["O", 0.5297, 0.0917, 0.7186], ["O", 0.5097, 0.8612, 0.8435], ["Zr", 0.3741, 0.5091, 0.6887], ["O", 0.6002, 0.8936, 0.7303], ["O", 0.3755, 0.1109, 0.773], ["Zr", 0.5551, 0.0233, 0.8699], ["O", 0.7767, 0.1452, 0.9598], ["O", 0.1848, 0.8737, 0.9571], ["O", 0.6697, 0.3538, 0.9618], ["O", 0.5736, 0.2038, 0.8498], ["Zr", 0.9088, 0.4027, 0.7517], ["Zr", 0.6538, 0.6821, 0.8841], ["O", 0.3836, 0.8793, 0.758], ["O", 0.4781, 0.6125, 0.8404], ["O", 0.8243, 0.6814, 0.6673], ["O", 0.3537, 0.1774, 0.9574], ["O", 0.4966, 0.0249, 0.6619], ["O", 0.2463, 0.3448, 0.7163], ["O", 0.8148, 0.1841, 0.6663], ["O", 0.6567, 0.8431, 0.9612], ["O", 0.1063, 0.5311, 0.7325], ["O", 0.2944, 0.8967, 0.8087], ["Si", 0.5738, 0.7748, 0.8276], ["O", 0.3373, 0.8646, 0.704], ["Zr", 0.1217, 0.4106, 0.9282], ["Zr", 0.2103, 0.1003, 0.871], ["Zr", 0.6325, 0.9721, 0.9365], ["O", 0.8273, 0.4392, 0.8331], ["O", 0.2161, 0.3191, 0.6631], ["O", 0.0105, 0.7338, 0.7205], ["O", 0.9358, 0.2747, 0.9116], ["Si", 0.4089, 0.9865, 0.7846], ["O", 0.9545, 0.0661, 0.7107], ["Zr", 0.6801, 0.5015, 0.6926], ["O", 0.6883, 0.5542, 0.8555], ["O", 0.5889, 0.7784, 0.7921], ["O", 0.0113, 0.5412, 0.6666]]}, "structure_after_r2scan": {"lattice_angstrom": [[9.567, 5.524, 0.0], [-9.567, 5.524, 0.0], [0.0, 0.0, 44.937]], "sites_fractional": [["Ga", 0.0006, 0.5027, 0.6265], ["Ga", 0.1655, 0.83, 0.6218], ["Ga", 0.9991, 0.9964, 0.6238], ["Ga", 0.1709, 0.3312, 0.6238], ["Ga", 0.3296, 0.6613, 0.6254], ["Ga", 0.3306, 0.1594, 0.6258], ["Ga", 0.5014, 0.498, 0.6225], ["Ga", 0.6685, 0.8358, 0.6247], ["Ga", 0.5021, 0.0007, 0.6217], ["Ga", 0.6643, 0.3312, 0.6239], ["Ga", 0.832, 0.667, 0.6258], ["Ga", 0.8327, 0.1679, 0.6264], ["N", 0.1666, 0.6638, 0.6097], ["N", 0.3326, 0.9986, 0.609], ["N", 0.1673, 0.1616, 0.6101], ["N", 0.335, 0.4993, 0.6095], ["N", 0.4981, 0.8299, 0.611], ["N", 0.495, 0.3265, 0.6103], ["N", 0.6675, 0.668, 0.61], ["N", 0.8355, 0.0038, 0.6103], ["N", 0.6686, 0.1679, 0.6094], ["N", 0.8322, 0.5, 0.6111], ["N", 0.998, 0.8293, 0.6099], ["N", 0.0026, 0.3352, 0.6122], ["Ga", 0.1667, 0.6656, 0.5666], ["Ga", 0.3332, 0.0006, 0.5661], ["Ga", 0.1672, 0.1659, 0.5668], ["Ga", 0.3335, 0.5002, 0.5665], ["Ga", 0.4995, 0.832, 0.567], ["Ga", 0.4988, 0.3316, 0.5667], ["Ga", 0.6674, 0.6674, 0.5668], ["Ga", 0.8338, 0.0012, 0.567], ["Ga", 0.6678, 0.1674, 0.5664], ["Ga", 0.8337, 0.5006, 0.5673], ["Ga", 0.9991, 0.8325, 0.5666], ["Ga", 0.0001, 0.3338, 0.5678], ["N", 0.0, 0.5, 0.5523], ["N", 0.1667, 0.8333, 0.5523], ["N", 0.0, 0.0, 0.5523], ["N", 0.1667, 0.3333, 0.5523], ["N", 0.3333, 0.6667, 0.5523], ["N", 0.3333, 0.1667, 0.5523], ["N", 0.5, 0.5, 0.5523], ["N", 0.6667, 0.8333, 0.5523], ["N", 0.5, 0.0, 0.5523], ["N", 0.6667, 0.3333, 0.5523], ["N", 0.8333, 0.6667, 0.5523], ["N", 0.8333, 0.1667, 0.5523], ["Ga", 0.0, 0.5, 0.5088], ["Ga", 0.1667, 0.8333, 0.5088], ["Ga", 0.0, 0.0, 0.5088], ["Ga", 0.1667, 0.3333, 0.5088], ["Ga", 0.3333, 0.6667, 0.5088], ["Ga", 0.3333, 0.1667, 0.5088], ["Ga", 0.5, 0.5, 0.5088], ["Ga", 0.6667, 0.8333, 0.5088], ["Ga", 0.5, 0.0, 0.5088], ["Ga", 0.6667, 0.3333, 0.5088], ["Ga", 0.8333, 0.6667, 0.5088], ["Ga", 0.8333, 0.1667, 0.5088], ["N", 0.1667, 0.6667, 0.4945], ["N", 0.3333, 1.0, 0.4945], ["N", 0.1667, 0.1667, 0.4945], ["N", 0.3333, 0.5, 0.4945], ["N", 0.5, 0.8333, 0.4945], ["N", 0.5, 0.3333, 0.4945], ["N", 0.6667, 0.6667, 0.4945], ["N", 0.8333, 1.0, 0.4945], ["N", 0.6667, 0.1667, 0.4945], ["N", 0.8333, 0.5, 0.4945], ["N", 0.0, 0.8333, 0.4945], ["N", 1.0, 0.3333, 0.4945], ["Ga", 0.1667, 0.6667, 0.451], ["Ga", 0.3333, 1.0, 0.451], ["Ga", 0.1667, 0.1667, 0.451], ["Ga", 0.3333, 0.5, 0.451], ["Ga", 0.5, 0.8333, 0.451], ["Ga", 0.5, 0.3333, 0.451], ["Ga", 0.6667, 0.6667, 0.451], ["Ga", 0.8333, 1.0, 0.451], ["Ga", 0.6667, 0.1667, 0.451], ["Ga", 0.8333, 0.5, 0.451], ["Ga", 0.0, 0.8333, 0.451], ["Ga", 1.0, 0.3333, 0.451], ["N", 0.0, 0.5, 0.4367], ["N", 0.1667, 0.8333, 0.4367], ["N", 0.0, 0.0, 0.4367], ["N", 0.1667, 0.3333, 0.4367], ["N", 0.3333, 0.6667, 0.4367], ["N", 0.3333, 0.1667, 0.4367], ["N", 0.5, 0.5, 0.4367], ["N", 0.6667, 0.8333, 0.4367], ["N", 0.5, 0.0, 0.4367], ["N", 0.6667, 0.3333, 0.4367], ["N", 0.8333, 0.6667, 0.4367], ["N", 0.8333, 0.1667, 0.4367], ["Ga", 0.0, 0.5, 0.3932], ["Ga", 0.1667, 0.8333, 0.3932], ["Ga", 0.0, 0.0, 0.3932], ["Ga", 0.1667, 0.3333, 0.3932], ["Ga", 0.3333, 0.6667, 0.3932], ["Ga", 0.3333, 0.1667, 0.3932], ["Ga", 0.5, 0.5, 0.3932], ["Ga", 0.6667, 0.8333, 0.3932], ["Ga", 0.5, 0.0, 0.3932], ["Ga", 0.6667, 0.3333, 0.3932], ["Ga", 0.8333, 0.6667, 0.3932], ["Ga", 0.8333, 0.1667, 0.3932], ["N", 0.1667, 0.6667, 0.379], ["N", 0.3333, 1.0, 0.379], ["N", 0.1667, 0.1667, 0.379], ["N", 0.3333, 0.5, 0.379], ["N", 0.5, 0.8333, 0.379], ["N", 0.5, 0.3333, 0.379], ["N", 0.6667, 0.6667, 0.379], ["N", 0.8333, 1.0, 0.379], ["N", 0.6667, 0.1667, 0.379], ["N", 0.8333, 0.5, 0.379], ["N", 0.0, 0.8333, 0.379], ["N", 1.0, 0.3333, 0.379], ["H", 0.3333, 1.0, 0.3563], ["H", 0.1667, 0.1667, 0.3563], ["H", 0.3333, 0.5, 0.3563], ["H", 0.5, 0.8333, 0.3563], ["H", 0.6667, 0.6667, 0.3563], ["H", 0.6667, 0.1667, 0.3563], ["H", 0.8333, 0.5, 0.3563], ["H", 0.0, 0.8333, 0.3563], ["H", 1.0, 0.3333, 0.3563], ["Ga", 0.9976, 0.4965, 0.9971], ["Ga", 0.1667, 0.8378, 0.9977], ["Ga", 0.9975, 0.001, 0.0001], ["Ga", 0.1718, 0.3354, 0.9998], ["Ga", 0.3361, 0.6735, 0.9967], ["Ga", 0.3325, 0.1661, 0.9993], ["Ga", 0.5019, 0.5039, 0.008], ["Ga", 0.6676, 0.8362, 0.0006], ["Ga", 0.4973, 0.0019, 0.002], ["Ga", 0.6664, 0.3361, 0.0018], ["Ga", 0.8411, 0.6677, 0.9993], ["Ga", 0.8259, 0.1628, 0.999], ["N", 0.1654, 0.6668, 0.0112], ["N", 0.3306, 0.002, 0.0149], ["N", 0.1681, 0.1687, 0.0137], ["N", 0.3349, 0.507, 0.0141], ["N", 0.4978, 0.8329, 0.0146], ["N", 0.4969, 0.3339, 0.015], ["N", 0.6721, 0.6691, 0.0139], ["N", 0.8327, 0.0026, 0.0148], ["N", 0.6649, 0.1686, 0.0154], ["N", 0.8372, 0.5006, 0.0146], ["N", 0.0029, 0.8372, 0.0148], ["N", 0.0004, 0.3303, 0.0125], ["Ga", 0.1661, 0.6669, 0.056], ["Ga", 0.3321, 0.9996, 0.0577], ["Ga", 0.1666, 0.1664, 0.0573], ["Ga", 0.3314, 0.5015, 0.0582], ["Ga", 0.4989, 0.8327, 0.0576], ["Ga", 0.4993, 0.3312, 0.0587], ["Ga", 0.6702, 0.6694, 0.0583], ["Ga", 0.8338, 0.0012, 0.0577], ["Ga", 0.6668, 0.1665, 0.0581], ["Ga", 0.8351, 0.5007, 0.0575], ["Ga", 0.0013, 0.8343, 0.0574], ["Ga", 0.9992, 0.3327, 0.0567], ["N", 0.0, 0.5, 0.072], ["N", 0.1667, 0.8333, 0.072], ["N", 0.0, 0.0, 0.072], ["N", 0.1667, 0.3333, 0.072], ["N", 0.3333, 0.6667, 0.072], ["N", 0.3333, 0.1667, 0.072], ["N", 0.5, 0.5, 0.072], ["N", 0.6667, 0.8333, 0.072], ["N", 0.5, 0.0, 0.072], ["N", 0.6667, 0.3333, 0.072], ["N", 0.8333, 0.6667, 0.072], ["N", 0.8333, 0.1667, 0.072], ["Ga", 0.0, 0.5, 0.1156], ["Ga", 0.1667, 0.8333, 0.1156], ["Ga", 0.0, 0.0, 0.1156], ["Ga", 0.1667, 0.3333, 0.1156], ["Ga", 0.3333, 0.6667, 0.1156], ["Ga", 0.3333, 0.1667, 0.1156], ["Ga", 0.5, 0.5, 0.1156], ["Ga", 0.6667, 0.8333, 0.1156], ["Ga", 0.5, 0.0, 0.1156], ["Ga", 0.6667, 0.3333, 0.1156], ["Ga", 0.8333, 0.6667, 0.1156], ["Ga", 0.8333, 0.1667, 0.1156], ["N", 0.1667, 0.6667, 0.1298], ["N", 0.3333, 1.0, 0.1298], ["N", 0.1667, 0.1667, 0.1298], ["N", 0.3333, 0.5, 0.1298], ["N", 0.5, 0.8333, 0.1298], ["N", 0.5, 0.3333, 0.1298], ["N", 0.6667, 0.6667, 0.1298], ["N", 0.8333, 1.0, 0.1298], ["N", 0.6667, 0.1667, 0.1298], ["N", 0.8333, 0.5, 0.1298], ["N", 0.0, 0.8333, 0.1298], ["N", 1.0, 0.3333, 0.1298], ["Ga", 0.1667, 0.6667, 0.1734], ["Ga", 0.3333, 1.0, 0.1734], ["Ga", 0.1667, 0.1667, 0.1734], ["Ga", 0.3333, 0.5, 0.1734], ["Ga", 0.5, 0.8333, 0.1734], ["Ga", 0.5, 0.3333, 0.1734], ["Ga", 0.6667, 0.6667, 0.1734], ["Ga", 0.8333, 1.0, 0.1734], ["Ga", 0.6667, 0.1667, 0.1734], ["Ga", 0.8333, 0.5, 0.1734], ["Ga", 0.0, 0.8333, 0.1734], ["Ga", 1.0, 0.3333, 0.1734], ["N", 0.0, 0.5, 0.1876], ["N", 0.1667, 0.8333, 0.1876], ["N", 0.0, 0.0, 0.1876], ["N", 0.1667, 0.3333, 0.1876], ["N", 0.3333, 0.6667, 0.1876], ["N", 0.3333, 0.1667, 0.1876], ["N", 0.5, 0.5, 0.1876], ["N", 0.6667, 0.8333, 0.1876], ["N", 0.5, 0.0, 0.1876], ["N", 0.6667, 0.3333, 0.1876], ["N", 0.8333, 0.6667, 0.1876], ["N", 0.8333, 0.1667, 0.1876], ["Ga", 0.0, 0.5, 0.2312], ["Ga", 0.1667, 0.8333, 0.2312], ["Ga", 0.0, 0.0, 0.2312], ["Ga", 0.1667, 0.3333, 0.2312], ["Ga", 0.3333, 0.6667, 0.2312], ["Ga", 0.3333, 0.1667, 0.2312], ["Ga", 0.5, 0.5, 0.2312], ["Ga", 0.6667, 0.8333, 0.2312], ["Ga", 0.5, 0.0, 0.2312], ["Ga", 0.6667, 0.3333, 0.2312], ["Ga", 0.8333, 0.6667, 0.2312], ["Ga", 0.8333, 0.1667, 0.2312], ["N", 0.1667, 0.6667, 0.2454], ["N", 0.3333, 1.0, 0.2454], ["N", 0.1667, 0.1667, 0.2454], ["N", 0.3333, 0.5, 0.2454], ["N", 0.5, 0.8333, 0.2454], ["N", 0.5, 0.3333, 0.2454], ["N", 0.6667, 0.6667, 0.2454], ["N", 0.8333, 1.0, 0.2454], ["N", 0.6667, 0.1667, 0.2454], ["N", 0.8333, 0.5, 0.2454], ["N", 0.0, 0.8333, 0.2454], ["N", 1.0, 0.3333, 0.2454], ["H", 0.3333, 1.0, 0.2681], ["H", 0.1667, 0.1667, 0.2681], ["H", 0.3333, 0.5, 0.2681], ["H", 0.5, 0.8333, 0.2681], ["H", 0.6667, 0.6667, 0.2681], ["H", 0.6667, 0.1667, 0.2681], ["H", 0.8333, 0.5, 0.2681], ["H", 0.0, 0.8333, 0.2681], ["H", 1.0, 0.3333, 0.2681], ["O", 0.8654, 0.7523, 0.8065], ["Zr", 0.7698, 0.3113, 0.934], ["O", 0.9981, 0.0721, 0.8603], ["O", 0.7844, 0.4197, 0.7152], ["Zr", 0.9793, 0.8506, 0.9355], ["O", 0.231, 0.5761, 0.9035], ["O", 0.8245, 0.7861, 0.9039], ["Zr", 0.9176, 0.7557, 0.7598], ["O", 0.6523, 0.3396, 0.665], ["O", 0.524, 0.4183, 0.8102], ["O", 0.7435, 0.1302, 0.8454], ["O", 0.3071, 0.6222, 0.6659], ["Si", 0.2105, 0.0982, 0.764], ["O", 0.3262, 0.6598, 0.9553], ["Zr", 0.9229, 0.9406, 0.8223], ["O", 0.1061, 0.9353, 0.8412], ["O", 0.1966, 0.4824, 0.8003], ["Zr", 0.5948, 0.3705, 0.8772], ["O", 0.3223, 0.967, 0.8653], ["O", 0.6964, 0.8651, 0.6647], ["O", 0.7188, 0.8292, 0.8445], ["O", 0.5583, 0.0656, 0.7949], ["Zr", 0.2178, 0.444, 0.753], ["Zr", 0.3442, 0.0171, 0.9301], ["O", 0.3887, 0.2037, 0.8989], ["O", 0.5231, 0.4789, 0.906], ["O", 0.7111, 0.012, 0.8949], ["Zr", 0.5775, 0.7039, 0.7504], ["O", 0.3079, 0.1052, 0.6698], ["O", 0.381, 0.6137, 0.7274], ["O", 0.0175, 0.2839, 0.7528], ["Zr", 0.3524, 0.3252, 0.9276], ["O", 0.4224, 0.5061, 0.7717], ["O", 0.7595, 0.4135, 0.899], ["O", 0.1544, 0.9781, 0.9087], ["O", 0.51, 0.3914, 0.7211], ["Zr", 0.8214, 0.8523, 0.6916], ["O", 0.4747, 0.9906, 0.9619], ["O", 0.2043, 0.0832, 0.7284], ["O", 0.6724, 0.3519, 0.7788], ["O", 0.1972, 0.8397, 0.6627], ["Si", 0.3635, 0.7036, 0.9201], ["O", 0.3974, 0.8637, 0.9124], ["O", 0.6443, 0.6651, 0.7086], ["O", 0.7724, 0.1952, 0.7354], ["O", 0.9267, 0.5841, 0.7767], ["O", 0.8976, 0.3313, 0.7945], ["Zr", 0.7067, 0.2409, 0.8135], ["Si", 0.2063, 0.862, 0.8407], ["O", 0.5111, 0.4927, 0.6635], ["Zr", 0.1106, 0.6698, 0.698], ["O", 0.0215, 0.3625, 0.8536], ["Zr", 0.0347, 0.4944, 0.8244], ["Zr", 0.7384, 0.5431, 0.8093], ["O", 0.5773, 0.1332, 0.9131], ["O", 0.8799, 0.0431, 0.7934], ["O", 0.1222, 0.6936, 0.8426], ["O", 0.2548, 0.257, 0.7751], ["Zr", 0.145, 0.1509, 0.6928], ["O", 0.8821, 0.6823, 0.9603], ["Zr", 0.3501, 0.4371, 0.818], ["Si", 0.3409, 0.9746, 0.6771], ["O", 0.8093, 0.8564, 0.7433], ["Zr", 0.8607, 0.0825, 0.7497], ["O", 0.982, 0.4456, 0.9565], ["Zr", 0.6931, 0.2159, 0.6939], ["Si", 0.4641, 0.9307, 0.7282], ["O", 0.6916, 0.597, 0.7647], ["Zr", 0.4978, 0.3606, 0.7642], ["Zr", 0.8993, 0.1733, 0.8732], ["O", 0.5142, 0.7253, 0.9098], ["O", 0.2243, 0.3641, 0.9593], ["O", 0.0734, 0.9628, 0.7778], ["O", 0.0062, 0.9858, 0.6647], ["O", 0.1844, 0.277, 0.9044], ["O", 0.2936, 0.2772, 0.8455], ["O", 0.9848, 0.9967, 0.9598], ["O", 0.5117, 0.0885, 0.7171], ["O", 0.5013, 0.8671, 0.8433], ["Zr", 0.3656, 0.5065, 0.6886], ["O", 0.5894, 0.8954, 0.731], ["O", 0.3659, 0.1147, 0.7736], ["Zr", 0.5467, 0.0285, 0.8697], ["O", 0.7707, 0.1418, 0.959], ["O", 0.1792, 0.8744, 0.9571], ["O", 0.6647, 0.3531, 0.962], ["O", 0.5654, 0.2094, 0.85], ["Zr", 0.8957, 0.4035, 0.7516], ["Zr", 0.648, 0.6879, 0.8845], ["O", 0.3726, 0.8837, 0.7585], ["O", 0.4676, 0.6175, 0.8406], ["O", 0.8183, 0.6796, 0.6671], ["O", 0.3499, 0.1788, 0.9577], ["O", 0.493, 0.024, 0.6622], ["O", 0.2329, 0.3446, 0.7166], ["O", 0.8097, 0.1865, 0.6661], ["O", 0.6571, 0.8428, 0.961], ["O", 0.0945, 0.5361, 0.7326], ["O", 0.2826, 0.8984, 0.8087], ["Si", 0.5649, 0.7794, 0.8278], ["O", 0.3277, 0.8588, 0.7043], ["Zr", 0.1138, 0.4114, 0.9286], ["Zr", 0.2008, 0.1059, 0.8714], ["Zr", 0.6231, 0.9655, 0.9362], ["O", 0.8207, 0.4461, 0.8327], ["O", 0.2118, 0.3189, 0.663], ["O", 0.9935, 0.7385, 0.7199], ["O", 0.9293, 0.2821, 0.9109], ["Si", 0.3991, 0.9906, 0.7852], ["O", 0.9487, 0.0679, 0.7111], ["Zr", 0.6728, 0.5031, 0.6926], ["O", 0.6765, 0.5566, 0.8562], ["O", 0.58, 0.7818, 0.7923], ["O", 0.0076, 0.5447, 0.6664]]}, "definitions": "The barrier for holes is the channel's valence edge less the insulator's, and that for electrons is the insulator's conduction edge less the channel's. By our own rule, the glass's valence edge passes over one filled level for every 20 anions, which in oxides usually puts it 0.2 to 0.7 eV under the highest, and with nitrogen can put it further. Its conduction edge passes over up to as many empty levels that are spread over fewer than ten atoms.", "run_times": ["r²SCAN and HSE06 on the channel's crystal (4 atoms): 11 s on 16 vCPUs (Intel Xeon).", "melt, quench and vibrations of the glass with PET-MAD, 6 runs (105 atoms): 1,976 to 2,163 s each on 4 vCPUs (AMD EPYC).", "r²SCAN relaxation of the glass in the DFT code, 6 runs (105 atoms): 172 to 545 s each on 16 vCPUs (AMD EPYC, Intel Xeon).", "levels of the glass in the DFT code, once with HSE06 and twice with dielectric-dependent PBE0, 6 runs (105 atoms): 219 to 463 s each on 16 vCPUs (AMD EPYC, Intel Xeon).", "melt and quench of the insulator on the channel with PET-MAD, 10 runs (282 atoms): 1,074 to 4,193 s each on 16 vCPUs (AMD EPYC, Intel Xeon).", "r²SCAN relaxation of the stack in the DFT code, 10 runs (372 atoms): 355 to 721 s each on 16 vCPUs (AMD EPYC, Intel Xeon)."]}